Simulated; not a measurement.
{"formula": "MgMn3Pd12", "space_group": "P4/mmm", "property": "electric field gradients and quadrupole couplings", "method": {"name": "r²SCAN", "program": "our DFT code", "known_error": "In our tests on 74 crystals, none a known magnet or with a U, 83 quadrupole couplings lay typically 10% from the measured ones, but small ones can be far off, and in four salts with nearly degenerate d orbitals Fe's Mössbauer splittings were mostly 1.6 to 3 times too large."}, "notes": ["The gradients are for atoms at rest. Vzz is the tensor's principal value of largest size. A coupling is the size of eQVzz/h, for the isotope's tabulated quadrupole moment Q (Stone, IAEA, INDC(NDS)-0833, 2021). A site's number counts its element's sites in the structure's order.", "The gradients are those of the magnetic state, whose order, uneven filling of the orbitals or slight distortion can give a site a gradient or an asymmetry that the structure's symmetry forbids. Where it makes a site's atoms differ, the largest is given. An NQR line leaves out the hyperfine field of that order, which would split it.", "The remaining notes are on the crystal's structure and ground state.", "r²SCAN can give a metal moments that are too large, or that the real one lacks, and can choose the wrong order."], "caution": "Some of these results are doubtful; see the notes after them.", "values": {"sites": {"Mg": {"Vzz_1e21_V_per_m2": 0.03}, "Mn1": {"Vzz_1e21_V_per_m2": -0.04, "asymmetry": 0.0, "Vzz_axis": "along c", "isotope": "55Mn", "quadrupole_coupling_size_MHz": 0.327, "highest_NQR_line_MHz": 0.098}, "Mn2": {"Vzz_1e21_V_per_m2": -0.13, "asymmetry": 0.0, "Vzz_axis": "along c", "isotope": "55Mn", "quadrupole_coupling_size_MHz": 1.02, "highest_NQR_line_MHz": 0.306}, "Pd1": {"Vzz_1e21_V_per_m2": -4.27, "asymmetry": 0.0, "isotope": "105Pd", "quadrupole_coupling_size_MHz": 68.2, "highest_NQR_line_MHz": 20.5}, "Pd2": {"Vzz_1e21_V_per_m2": -1.97, "asymmetry": 0.0, "isotope": "105Pd", "quadrupole_coupling_size_MHz": 31.5, "highest_NQR_line_MHz": 9.45}, "Pd3": {"Vzz_1e21_V_per_m2": -2.34, "asymmetry": 0.0, "isotope": "105Pd", "quadrupole_coupling_size_MHz": 37.3, "highest_NQR_line_MHz": 11.2}, "Pd4": {"Vzz_1e21_V_per_m2": -3.17, "asymmetry": 0.02, "isotope": "105Pd", "quadrupole_coupling_size_MHz": 50.5, "highest_NQR_line_MHz": 15.2}, "Pd5": {"Vzz_1e21_V_per_m2": -2.23, "asymmetry": 0.16, "isotope": "105Pd", "quadrupole_coupling_size_MHz": 35.5, "highest_NQR_line_MHz": 10.6}}}, "structure": {"cell": {"a": 3.907, "c": 15.647}, "sites": [["Mg", "1a", 0, 0, 0], ["Mn", "1b", 0, 0, 0.5], ["Mn", "2g", 0, 0, 0.251], ["Pd", "1c", 0.5, 0.5, 0], ["Pd", "1d", 0.5, 0.5, 0.5], ["Pd", "2h", 0.5, 0.5, 0.2512], ["Pd", "4i", 0, 0.5, 0.1272], ["Pd", "4i", 0, 0.5, 0.3756]], "relaxed_in": "r²SCAN", "starting_structure": "a calculated one from the Alexandria database"}, "ground_state": {"method": "r²SCAN", "program": "our DFT code", "energy_above_hull_meV_per_atom": 4, "magnetic_order": "antiferromagnetic", "kind_of_order_is_decided_in_this_method": false}, "notes_on_the_results": {"notes": ["At Mn1, a coarser mesh of k-points changes the gradient by 12%.", "At Mn2, a coarser mesh of k-points changes the gradient by 7%.", "By Löwdin's projections, Mn1's d orbitals hold 5.43 electrons, and dxy + dx²−y² − (dxz + dyz)/2 − dz² is 0.00, with z along the axis of Vzz; Mn2's d orbitals hold 5.43 electrons, and dxy + dx²−y² − (dxz + dyz)/2 − dz² is −0.01, with z along the axis of Vzz. These counts move charge from anions to cations, so they compare only between sites with like neighbours, and to about 0.03 electron. A positive imbalance makes Vzz more positive, but uneven p orbitals, which aren't counted, often outweigh it.", "The gradient at Pd1, Pd2, Pd3, Pd4 and Pd5 is what is left of large parts that cancel. In our repeats of gradients over 0.3 × 10²¹ V/m² that passed our other checks, our DFT code's and VASP's sizes differed by over a quarter at 3 of 36 sites of Pd and 12 of 55 of Pt.", "At Mg, Pd1, Pd2, Pd3, Pd4 and Pd5, a coarser mesh of k-points may change the gradient by up to a quarter, or by 0.04 × 10²¹ V/m² where it is small.", "At Mg the asymmetry comes out as 0.00, and 25Mg's coupling and highest NQR line as 0.162 and 0.048 MHz. Only Vzz is given as a value, and it shows only that the gradient is near zero, since in a metal so small a one may be mostly the k-mesh's noise.", "The remaining notes are on the crystal's structure and ground state.", "The magnetic order is undecided, since the lowest states are too close to rank with confidence."]}, "run_times": {"this_property": ["Our DFT code, r²SCAN single point with electric field gradients, 2 runs (32 atoms, spin-polarised): 73 s (128 k-points) and 2.5 min (200 k-points) on 16 vCPUs.", "Our DFT code, r²SCAN single point (32 atoms, 576 k-points, spin-polarised): 4.6 min on 16 vCPUs (AMD EPYC).", "Together these used 2.2 vCPU-hours."]}}